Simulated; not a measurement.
{"formula": "InSb", "space_group": "F-43m", "property": "point defect", "of": {"defect": "interstitial Sb"}, "method": {"name": "r²SCAN+rVV10 supercell at one k-point, searched from several starting structures in PBEsol, corrected for its size, and set against HSE06's band edges, with the energies of the states that are stable or nearly so from a larger supercell of 128 atoms", "program": "VASP 6.6.1, with our DFT code for the band edges and the permittivity, and pydefect 0.10.1 for the correction", "known_error": "This sort of defect wasn't checked systematically, but donors' levels deeper than 0.1 eV were 0.4 eV from measured ones on average, and anion vacancies' 0.6 eV; formation energies were 0.5 eV off for Schottky and Frenkel pairs, nearly all in halides, and a like calculation of neutral oxygen vacancies was 0.8 eV off; those tests had no larger supercell."}, "notes": ["Charges from +1 to −3 were calculated, in a supercell of 54 atoms whose images lie 13.8 Å apart. There, at one mean-value k-point, away from Γ, VASP relaxed 19 defect structures with PBEsol, and then, with r²SCAN+rVV10, the best at each charge that the defect held. A relaxation stops, often at its first step in the second functional, once it is predicted to gain under 4 meV more in the first or 8 meV in the second, and that gain is counted. One that runs out of steps may have up to 50 meV left. The size correction (after Kumagai and Oba) uses a static permittivity of 16.0, from our DFT code's perturbation theory with r²SCAN. That functional gives this crystal a direct gap of only 0.12 eV, so the permittivity is a rough one, from a coarse k-mesh that avoids the points of high symmetry.", "Each charge's spin was chosen in PBEsol, at a k-point that splits degenerate levels, so a higher one may be the true one. Only the nearest neighbours are listed, so longer bonds may be left out.", "The remaining notes are on the crystal's structure and ground state.", "With spin–orbit coupling a gap in r²SCAN+rVV10 is usually too narrow, so it needn't be nearer the real one than the gap without."], "caution": "Some of these results are doubtful; see the notes after them.", "values": {"host_band_gap_eV": 0.36, "stable_charges": [1, 0], "transition_levels": [{"charges": "+1/0", "above_valence_band_eV": 0.19, "below_conduction_band_eV": 0.18}], "formation_energy_with_fermi_level_at_valence_band_top_eV": {"+1": 2.47, "0": 2.65, "-1": 3.39}, "formation_energy_with_fermi_level_in_mid_gap_eV": 2.65, "growth_for_these_energies": {"favours_the_defect": "most", "chemical_potentials_from_elements_at_0_K_eV": {"Sb": 0.0}, "in_equilibrium_with": ["elemental Sb"]}, "opposite_growth": {"chemical_potentials_from_elements_at_0_K_eV": {"Sb": -0.4}, "in_equilibrium_with": ["elemental In"], "adds_to_formation_energy_eV": 0.4}, "unpaired_electrons": {"+1": 0, "0": 1}, "capture_of_a_carrier": {"charge_before": 0, "captures": "hole", "zero_phonon_line_eV": 0.19, "relaxation_energy_eV": 0.06, "mean_phonon_energy_meV": null, "huang_rhys_factor": null, "classical_barrier_to_nonradiative_capture_eV": null, "emission_peak_if_radiative_eV": null, "emission_width_at_300_K_eV": null}}, "structure": {"cell": {"a": 6.521}, "sites": [["In", "4a", 0, 0, 0], ["Sb", "4c", 0.25, 0.25, 0.25]], "relaxed_in": "r²SCAN+rVV10", "starting_structure": "a measured one from the Crystallography Open Database"}, "ground_state": {"method": "r²SCAN+rVV10", "program": "our DFT code", "energy_above_hull_meV_per_atom": 0, "magnetic_order": "none"}, "notes_on_the_results": {"notes": ["Aligned by the mean electrostatic potential, HSE06's valence-band top lies 0.13 eV below r²SCAN+rVV10's, and its conduction-band bottom 0.13 eV above r²SCAN+rVV10's, whose gap is 0.11 eV with the supercell's settings. Spin–orbit coupling is left out, and may narrow that gap by up to a few tenths of an eV. Unless it is said below, a deep level stays put while those edges move, so its depth changes by that edge's shift.", "With r²SCAN+rVV10, VASP also relaxed the states that are stable or nearly so in a larger supercell, of 128 atoms whose images lie 18.4 Å apart, and corrected them likewise. That changed their energies by +0.11 eV at +1, +0.13 eV at 0 and +0.11 eV at −1. The results include those changes, while the structures, the relaxation that follows a capture and any other state's energy are the first cell's. Counting from the valence-band top, the first cell alone gave (+1/0) at 0.16 eV. A still larger cell might move the formation energy by up to as much again, either way.", "No negative state was found to be stable in the gap (though the crossing (0/−1) lies only 0.37 eV inside the conduction band).", "At a charge of 0, with one unpaired electron and 58% of the atoms' spin on two Sb, it has 3 In at 2.73 to 3.01 Å and 2 Sb at 2.94 to 3.19 Å, and one Sb atom has moved 1.6 Å away from it. At a charge of +1, it has 3 Sb at 2.89 Å and 4 In at 3.02 to 3.21 Å, and one In atom has moved 0.8 Å towards it.", "At a charge of 0 the defect can capture a hole from the valence-band top, which frees 0.19 eV. The atoms then rearrange, by 55.9 amu^½ Å in mass-weighted distance, and give 0.06 eV to phonons, so the emission peaks at 0.13 eV. Of that relaxation, 0.05 eV is the correction for the cell's size, mostly for the ions' polarisation beyond it. The motion and its forces are only those within the cell. An atom moves by 1.5 Å or more, so that distance is too long if a like site lies nearer. They relax too little within the cell for the phonons' energy to be told from noise, but by a classical estimate the band is 0.13 eV wide at half its height at 300 K. The two states' parabolas cross 0.07 eV up, which is the classical barrier to capture without light. Any error in HSE06's gap passes into these energies. One pair of parabolas doesn't describe so long a move, so the phonons' energy, the Huang–Rhys factor and the barrier can't be trusted. With so little relaxation the barrier can't be told from noise either. By these energies so much of what the capture frees goes to phonons that it would hardly give light, so its peak and width are only for information. In our tests in GaN, this method's emission peaks were 0.15 to 0.9 eV too low.", "With the Fermi level at the valence-band top, the formation energy is 4.77 eV at a charge of −2 and 5.92 eV at −3. By these runs those charges are never stable, and in a larger cell the defect may not keep them.", "The remaining notes are on the crystal's structure and ground state.", "In r²SCAN+rVV10, a gap as narrow as this crystal's is often half the real one, or less."]}, "run_times": {"this_property": ["Our DFT code, r²SCAN single point, 2 runs (2 atoms): 3 s (8×8×8 k-mesh) and 7 s (5×5×5 k-mesh) on 4 vCPUs (Intel Xeon).", "Our DFT code, r²SCAN single point with band energies, 4 runs (2 atoms, 7×7×7 k-mesh): from 4 s (bands at 4 k-points) to 12 s (bands at 2 k-points) on 4 vCPUs (Intel Xeon), summing to 30 s.", "Our DFT code, HSE06 single point (2 atoms, 6×6×6 k-mesh): 5 s on 16 vCPUs (Intel Xeon).", "Our DFT code, HSE06 single point with band energies, 3 runs (2 atoms, 6×6×6 k-mesh, bands at 2 k-points): 9 to 46 s each on 16 vCPUs (Intel Xeon), summing to 65 s.", "Our DFT code, r²SCAN DFPT permittivity and Born charges with their ground state (2 atoms, 5×5×5 k-mesh): 37 s on 4 vCPUs (Intel Xeon).", "Our DFT code, r²SCAN DFPT Γ-point phonons with their ground state (2 atoms, 5×5×5 k-mesh): 40 s on 4 vCPUs (Intel Xeon).", "pydefect, finite-size charge corrections, 25 runs: 2 s each on 4 vCPUs (AMD EPYC), summing to 50 s.", "Its runs, timed or not, include those on the perfect crystal, and any on an element, but not those behind its hull of competing phases."]}}